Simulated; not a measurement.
{"formula": "BaAgCuCl5", "space_group": "C2/c", "property": "magnetic ground state among collinear orders", "method": {"name": "r²SCAN+rVV10", "program": "dft", "known_error": "On oxides and halides that come out as metals without a U in our tests, it told rightly whether a magnet has a net moment or is an antiferromagnet in 25 of 44, and gave moments to 32 of 38 that have no magnetic order. Its competing phases and elements may have used any of our builds. Put on one zero, their energies agreed within 0.13 meV per atom in nine of ten, but about one magnetic run in fifty ended in another state."}, "notes": ["The moments are spins alone, and a site's is that within a sphere whose radius is about 0.4 of its atom's shortest bond.", "A label such as Cl2 counts that element's sites, in the structure's order.", "r²SCAN binds monovalent Cu in halides too weakly against divalent Cu and the metal, by 0.3 to 0.5 eV for each Cu atom in our tests against measurement. So it makes the real CuCl, CuBr and CuI unstable, and halides with less Cu too stable.", "Without a U, r²SCAN+rVV10 can turn an insulating oxide or halide with moments into a metal.", "r²SCAN+rVV10 can give a metal moments that are too large, or that the real one lacks, and can choose the wrong order."], "caution": "Some of these results are doubtful; see the notes after them.", "values": {"magnetic_order": "antiferromagnetic", "kind_of_order_is_decided_in_this_method": false, "net_moment_μB_per_formula_unit": 0.0, "site_moments_μB": {"Cu": [0.42, -0.42], "Cl2": [0.04, -0.04], "Cl3": [0.05, -0.05]}, "list_of_orders": [{"order": "the ground state's order (spins opposed in all of the Cu–Cu pairs at 5.24 Å and all at 5.97 Å)", "energy_meV_per_magnetic_atom": -4.3}, {"order": "spins opposed in all of the Cu–Cu pairs at 5.24 Å and none at 5.97 Å (0.1 μB on Ag)", "energy_meV_per_magnetic_atom": -4.0}, {"order": "parallel spins (0.2 μB on Ag)", "energy_meV_per_magnetic_atom": 0}, {"order": "spins opposed in half of the Cu–Cu pairs at 5.24 Å and all at 5.97 Å", "energy_meV_per_magnetic_atom": 0.2}]}, "structure": {"cell": {"a": 8.193, "b": 12.346, "c": 8.775, "beta": 111.34}, "sites": [["Ag", "4a", 0, 0, 0], ["Ba", "4e", 0, 0.3414, 0.25], ["Cu", "4e", 0, 0.664, 0.25], ["Cl", "4e", 0, 0.0892, 0.25], ["Cl", "8f", 0.1017, 0.2219, 0.6044], ["Cl", "8f", 0.167, 0.4459, 0.9533]], "relaxed_in": "r²SCAN+rVV10", "starting_structure": "a calculated one from the Alexandria database"}, "ground_state": {"method": "r²SCAN+rVV10", "program": "dft", "energy_above_hull_meV_per_atom": 65}, "notes_on_the_results": {"notes": ["By their coarse meshes of k-points, the list's energies can be several meV off.", "The magnetic order is undecided, since the lowest states are too close to rank with confidence. One of them has a net moment of 1.0 μB per formula unit, and the values are for another. Spins are opposed in all of the Cu–Cu pairs at 5.24 Å and in all at 5.97 Å. The spins form alternating (001) layers, 4.1 Å apart.", "This is the lowest state found from 12 collinear starts. The list's distances and energies, per Cu, are from rougher runs with fewer k-points, on the structure relaxed from parallel spins. With the full k-points, and relaxed only where that promised a gain, this state lies 2.8 meV per Cu below parallel spins. Relaxing this order promised next to no gain, so its structure is the one to which the parallel start relaxed. The list leaves out further states, from +0.2 up."]}}